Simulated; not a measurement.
{"series": "decomposition of an adsorbed fragment, as the crystal changes (reaction: SiHCl* → SiCl* + H*; face: (001)-2×1; cover of the other sites: none; strain: that of growth on Si; bridging the two atoms of one dimer (Si and Si))", "what_changes": "the crystal", "about": "These values are gathered from the members' own records, and the series may have further members that aren't given here. A pair of members is compared in the methods that have both. The methods disagree on it if two put it in opposite orders, each by more than any stated margin, and it's otherwise too close to tell if one is within that margin. Signs are counted likewise. A percentage is null where the mean size is within the margin. Agreement between methods doesn't show that they're right.", "quantities": [{"quantity": "the barrier from the lowest earlier minimum on the surface to the saddle, in eV", "methods_and_checks": ["Plane-wave PAW DFT on slabs in the DFT code, with no zero-point terms. A learned potential proposed the structures, r²SCAN+rVV10 converged them, and any other method is a single point on those. This sort of step missed our check against measurements. Against a barrier that we estimated from the measured lifetime of SiH₃ on Si(001) and an assumed prefactor, with zero-point terms added and the lowest of our mechanisms, r²SCAN+rVV10 was 0.34 eV too low (36% of its size). On the same structures the error was 0.34 eV (37%) in HSE06-D3(BJ), 0.53 eV (56%) in rev-vdW-DF2, 0.40 eV (43%) in RPBE. RPBE has no dispersion term, so can put a state that dispersion binds, as it does a large adsorbed molecule, far too high. The methods' agreement is therefore also counted without it."], "members": [{"member": "Si", "note": "Its own record lists a doubt.", "r²SCAN+rVV10": 1.0, "HSE06-D3(BJ)": 1.13, "rev-vdW-DF2": 0.9, "RPBE": 0.89}, {"member": "Si₀.₅Ge₀.₅", "r²SCAN+rVV10": 1.18, "HSE06-D3(BJ)": 1.36, "rev-vdW-DF2": 1.07, "RPBE": 1.14}], "agreement": {"margin": 0.03, "all methods but RPBE": {"on_each_member's_sign": {"agree": 2, "disagree": 0}, "on_each_pair's_order": {"agree": 1, "disagree": 0}}, "all methods": {"on_each_member's_sign": {"agree": 2, "disagree": 0}, "on_each_pair's_order": {"agree": 1, "disagree": 0}}, "HSE06-D3(BJ) against r²SCAN+rVV10": {"on_each_member's_sign": {"agree": 2, "disagree": 0}, "on_each_pair's_order": {"agree": 1, "disagree": 0}, "mean_difference": 0.155, "mean_absolute_difference_as_percent_of_the_mean_size": 14.2, "mean_absolute_difference_in_changes_between_members_as_percent_of_their_mean_size": 27.8}, "rev-vdW-DF2 against r²SCAN+rVV10": {"on_each_member's_sign": {"agree": 2, "disagree": 0}, "on_each_pair's_order": {"agree": 1, "disagree": 0}, "mean_difference": -0.105, "mean_absolute_difference_as_percent_of_the_mean_size": 9.6, "mean_absolute_difference_in_changes_between_members_as_percent_of_their_mean_size": 5.6}, "RPBE against r²SCAN+rVV10": {"on_each_member's_sign": {"agree": 2, "disagree": 0}, "on_each_pair's_order": {"agree": 1, "disagree": 0}, "mean_difference": -0.075, "mean_absolute_difference_as_percent_of_the_mean_size": 6.9, "mean_absolute_difference_in_changes_between_members_as_percent_of_their_mean_size": 38.9}}}, {"quantity": "the largest rise on the whole way from the reactants to the products, any desorption included, in eV", "methods_and_checks": ["Plane-wave PAW DFT on slabs in the DFT code, with no zero-point terms. A learned potential proposed the structures, r²SCAN+rVV10 converged them, and any other method is a single point on those. This sort of step missed our check against measurements. Against a barrier that we estimated from the measured lifetime of SiH₃ on Si(001) and an assumed prefactor, with zero-point terms added and the lowest of our mechanisms, r²SCAN+rVV10 was 0.34 eV too low (36% of its size). On the same structures the error was 0.34 eV (37%) in HSE06-D3(BJ), 0.53 eV (56%) in rev-vdW-DF2, 0.40 eV (43%) in RPBE. RPBE has no dispersion term, so can put a state that dispersion binds, as it does a large adsorbed molecule, far too high. The methods' agreement is therefore also counted without it."], "members": [{"member": "Si", "note": "Its own record lists a doubt.", "r²SCAN+rVV10": 1.0, "HSE06-D3(BJ)": 1.13, "rev-vdW-DF2": 0.9, "RPBE": 0.89}, {"member": "Si₀.₅Ge₀.₅", "r²SCAN+rVV10": 1.18, "HSE06-D3(BJ)": 1.36, "rev-vdW-DF2": 1.07, "RPBE": 1.14}], "agreement": {"margin": 0.03, "all methods but RPBE": {"on_each_member's_sign": {"agree": 2, "disagree": 0}, "on_each_pair's_order": {"agree": 1, "disagree": 0}}, "all methods": {"on_each_member's_sign": {"agree": 2, "disagree": 0}, "on_each_pair's_order": {"agree": 1, "disagree": 0}}, "HSE06-D3(BJ) against r²SCAN+rVV10": {"on_each_member's_sign": {"agree": 2, "disagree": 0}, "on_each_pair's_order": {"agree": 1, "disagree": 0}, "mean_difference": 0.155, "mean_absolute_difference_as_percent_of_the_mean_size": 14.2, "mean_absolute_difference_in_changes_between_members_as_percent_of_their_mean_size": 27.8}, "rev-vdW-DF2 against r²SCAN+rVV10": {"on_each_member's_sign": {"agree": 2, "disagree": 0}, "on_each_pair's_order": {"agree": 1, "disagree": 0}, "mean_difference": -0.105, "mean_absolute_difference_as_percent_of_the_mean_size": 9.6, "mean_absolute_difference_in_changes_between_members_as_percent_of_their_mean_size": 5.6}, "RPBE against r²SCAN+rVV10": {"on_each_member's_sign": {"agree": 2, "disagree": 0}, "on_each_pair's_order": {"agree": 1, "disagree": 0}, "mean_difference": -0.075, "mean_absolute_difference_as_percent_of_the_mean_size": 6.9, "mean_absolute_difference_in_changes_between_members_as_percent_of_their_mean_size": 38.9}}}, {"quantity": "the reaction energy, in eV", "methods_and_checks": ["Plane-wave PAW DFT on slabs in the DFT code, with no zero-point terms. A learned potential proposed the structures, r²SCAN+rVV10 converged them, and any other method is a single point on those. This sort of step missed our check against measurements. Against a barrier that we estimated from the measured lifetime of SiH₃ on Si(001) and an assumed prefactor, with zero-point terms added and the lowest of our mechanisms, r²SCAN+rVV10 was 0.34 eV too low (36% of its size). On the same structures the error was 0.34 eV (37%) in HSE06-D3(BJ), 0.53 eV (56%) in rev-vdW-DF2, 0.40 eV (43%) in RPBE. RPBE has no dispersion term, so can put a state that dispersion binds, as it does a large adsorbed molecule, far too high. The methods' agreement is therefore also counted without it."], "members": [{"member": "Si", "note": "Its own record lists a doubt.", "r²SCAN+rVV10": -0.08, "HSE06-D3(BJ)": 0.0, "rev-vdW-DF2": -0.02, "RPBE": 0.05}, {"member": "Si₀.₅Ge₀.₅", "r²SCAN+rVV10": 0.08, "HSE06-D3(BJ)": 0.22, "rev-vdW-DF2": 0.02, "RPBE": 0.18}], "agreement": {"margin": 0.03, "all methods but RPBE": {"on_each_member's_sign": {"agree": 0, "disagree": 0, "too_close_to_tell": 2}, "on_each_pair's_order": {"agree": 1, "disagree": 0}}, "all methods": {"on_each_member's_sign": {"agree": 0, "disagree": 1, "too_close_to_tell": 1}, "on_each_pair's_order": {"agree": 1, "disagree": 0}}, "HSE06-D3(BJ) against r²SCAN+rVV10": {"on_each_member's_sign": {"agree": 1, "disagree": 0, "too_close_to_tell": 1}, "on_each_pair's_order": {"agree": 1, "disagree": 0}, "mean_difference": 0.11, "mean_absolute_difference_as_percent_of_the_mean_size": 137.5, "mean_absolute_difference_in_changes_between_members_as_percent_of_their_mean_size": 37.5}, "rev-vdW-DF2 against r²SCAN+rVV10": {"on_each_member's_sign": {"agree": 0, "disagree": 0, "too_close_to_tell": 2}, "on_each_pair's_order": {"agree": 1, "disagree": 0}, "mean_difference": 0.0, "mean_absolute_difference_as_percent_of_the_mean_size": 75.0, "mean_absolute_difference_in_changes_between_members_as_percent_of_their_mean_size": 75.0}, "RPBE against r²SCAN+rVV10": {"on_each_member's_sign": {"agree": 1, "disagree": 1}, "on_each_pair's_order": {"agree": 1, "disagree": 0}, "mean_difference": 0.115, "mean_absolute_difference_as_percent_of_the_mean_size": 143.8, "mean_absolute_difference_in_changes_between_members_as_percent_of_their_mean_size": 18.8}}}]}